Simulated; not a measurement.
{"formula": "TbMo6S8", "space_group": "R-3", "property": "electric field gradients and quadrupole couplings", "method": {"name": "r²SCAN", "program": "our DFT code", "known_error": "In our tests on 74 crystals, 83 quadrupole couplings of various elements lay typically 10% from the measured ones, and within 25% four times in five, though small ones can be far off."}, "notes": ["The gradients are for atoms at rest. Vzz is the tensor's principal value of largest size. A coupling is the size of eQVzz/h, for the isotope's tabulated quadrupole moment Q (Stone, IAEA, INDC(NDS)-0833, 2021). A site's number counts its element's sites in the structure's order.", "In our tests on five metals of lanthanides with 4f in the core, each relaxed in both codes, our DFT code's and VASP's gradients at atoms other than the lanthanide and Pt differed by up to a quarter, and small ones and their asymmetries by more.", "Any hyperfine field from the 4f moments of Tb is left out.", "The remaining notes are on the crystal's structure and ground state.", "Tb is calculated as trivalent, with its 4f electrons held in the core, so their moment and levels are left out. Its PAW file is pslibrary's, regenerated with an added f projector that was set by agreement with VASP."], "caution": "Some of these results are doubtful; see the notes after them.", "values": {"sites": {"Tb": {"Vzz_1e21_V_per_m2": null}, "Mo": {"Vzz_1e21_V_per_m2": 3.61, "asymmetry": 0.82, "isotope": "95Mo", "quadrupole_coupling_size_MHz": 1.92, "highest_NQR_line_MHz": 0.524}, "S1": {"Vzz_1e21_V_per_m2": 1.02, "asymmetry": 0.0, "Vzz_axis": "along c", "isotope": "33S", "quadrupole_coupling_size_MHz": 1.72, "highest_NQR_line_MHz": 0.858}, "S2": {"Vzz_1e21_V_per_m2": -3.69, "asymmetry": 0.31, "Vzz_axis": "at 57° to its shortest bond (to Mo)", "isotope": "33S", "quadrupole_coupling_size_MHz": 6.18, "highest_NQR_line_MHz": 3.14}}}, "structure": {"cell": {"a": 9.129, "c": 11.347}, "sites": [["Tb", "3a", 0, 0, 0], ["Mo", "18f", 0.0176, 0.1755, 0.4026], ["S", "6c", 0, 0, 0.239], ["S", "18f", 0.0018, 0.6224, 0.749]], "relaxed_in": "r²SCAN", "starting_structure": "a calculated one from the Materials Project"}, "ground_state": {"method": "r²SCAN", "program": "our DFT code", "energy_above_hull_meV_per_atom": 0, "magnetic_order_without_4f_moments": "none"}, "notes_on_the_results": {"notes": ["In 10²¹ V/m², Vzz comes out as −20.0 (asymmetry 0.00) at Tb. That isn't given as a value, since the 4f electrons are frozen as a round shell, which leaves out their own gradient.", "By Löwdin's projections, S1's p orbital along the axis of Vzz holds 1.49 electrons, and the two across it 1.53 each on average; S2's p orbital along the axis of Vzz holds 1.58 electrons, and the two across it 1.49 each on average. These counts move charge from anions to cations, so they compare only between sites with like neighbours, and to about 0.03 electron. In our tests an imbalance of under 0.2 electron followed the gradient poorly.", "At Mo, a coarser mesh of k-points may change the gradient by up to a quarter, or by 0.04 × 10²¹ V/m² where it is small.", "Where the asymmetry is near 1, Vzz's sign and axis say little.", "The remaining notes are on the crystal's structure and ground state.", "The ground state's Fermi level lies about 0.2 eV below a gap of about 1.0 eV, with 1 hole between them for every 15 atoms."]}, "run_times": {"this_property": ["Our DFT code, r²SCAN single point with electric field gradients, 2 runs (15 atoms): 11 s (432 k-points) and 15 s (686 k-points) on 16 vCPUs (AMD EPYC).", "Our DFT code, r²SCAN single point (15 atoms, 432 k-points): 14 s on 16 vCPUs (AMD EPYC).", "Together these used 11 vCPU-minutes."]}}